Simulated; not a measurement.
{"series": "H₂O through sheets with two chalcogen vacancies, one in each face and as close as they can be", "what_changes": "the sheet", "about": "These values are gathered from the members' own records, and the series may have further members that aren't given here. A pair of members is compared in the methods that have both. The methods disagree on it if two put it in opposite orders, each by more than any stated margin, and it's otherwise too close to tell if one is within that margin. Signs are counted likewise. A percentage is null where the mean size is within the margin. Agreement between methods doesn't show that they're right.", "quantities": [{"quantity": "the lowest unbonded minimum that was found at the opening before any hump of the way through, from above, over the free gas and the empty sheet (negative where it binds), in eV", "methods_and_checks": ["Plane-wave PAW DFT in VASP 6.6.1, on a neutral, free-standing sheet. r²SCAN+rVV10 (in TaS₂ and NbS₂, rev-vdW-DF2) relaxed the minima and paths, which the learned potential PET-MAD-S 1.6 proposed, and the other functionals are single points at its structures. Energies are static, with no zero-point terms. This kind missed four of its five marks against measurements, in r²SCAN+rVV10, one of them only for want of two rates. The barriers out of bilayer silica's cage for Ar, Kr and Xe are 1% under, 11% over and 22% over those that we infer from release temperatures on Ru (Zhong et al., Adv. Funct. Mater. 29, 1806583), so their rise from Ar to Xe is 57% too steep. Ten wells on graphene are 19% deeper in all than values scaled from graphite's, and neon's twice as deep. Three wells' heights are within 4%. Of twelve measured limits on rates through perfect sheets, ten are met, and for two we have no rate. We found no measured barrier for a known vacancy, boundary or hole, so those are unchecked. The search can miss a lower path or minimum. Eight random cases were searched again, harder and from another seed: seven gave the same within 2 meV, and one a top 16% higher. In cells 1.8 times as large, three cases on graphene and h-BN had tops and wells within 7%. The other functionals are at the main one's lattice constant, so part of their spread is strain. In graphene and h-BN, RPBE gains about 0.8 eV for each Å by which the sheet's bonds lengthen in all, which can be most of a low barrier, and rev-vdW-DF2 a third of that. On the chalcogenides that turns the relaxations' noise into up to 0.01 eV, or all of helium's well. "], "members": [{"member": "monolayer 1H-MoS₂", "r²SCAN+rVV10": -0.225, "HSE06+D3(BJ)": -0.21, "rev-vdW-DF2": -0.184, "RPBE+D3(0)": -0.172}, {"member": "monolayer 1H-WSe₂", "r²SCAN+rVV10": -0.272, "HSE06+D3(BJ)": -0.283, "rev-vdW-DF2": -0.249, "RPBE+D3(0)": -0.332}, {"member": "monolayer 1H-WS₂", "r²SCAN+rVV10": -0.229, "HSE06+D3(BJ)": -0.238, "rev-vdW-DF2": -0.204, "RPBE+D3(0)": -0.273}], "agreement": {"margin": 0.02, "all methods": {"on_each_member's_sign": {"agree": 3, "disagree": 0}, "on_each_pair's_order": {"agree": 2, "disagree": 0, "too_close_to_tell": 1}}, "HSE06+D3(BJ) against r²SCAN+rVV10": {"on_each_member's_sign": {"agree": 3, "disagree": 0}, "on_each_pair's_order": {"agree": 2, "disagree": 0, "too_close_to_tell": 1}, "mean_difference": -0.00167, "mean_absolute_difference_as_percent_of_the_mean_size": 4.8, "mean_absolute_difference_in_changes_between_members_as_percent_of_their_mean_size": 55.3}, "rev-vdW-DF2 against r²SCAN+rVV10": {"on_each_member's_sign": {"agree": 3, "disagree": 0}, "on_each_pair's_order": {"agree": 2, "disagree": 0, "too_close_to_tell": 1}, "mean_difference": 0.0297, "mean_absolute_difference_as_percent_of_the_mean_size": 12.3, "mean_absolute_difference_in_changes_between_members_as_percent_of_their_mean_size": 38.3}, "RPBE+D3(0) against r²SCAN+rVV10": {"on_each_member's_sign": {"agree": 3, "disagree": 0}, "on_each_pair's_order": {"agree": 2, "disagree": 0, "too_close_to_tell": 1}, "mean_difference": -0.017, "mean_absolute_difference_as_percent_of_the_mean_size": 21.6, "mean_absolute_difference_in_changes_between_members_as_percent_of_their_mean_size": 240.4}}}]}